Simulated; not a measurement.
{"fragment": "NH3", "formula": "H3N", "face": "Co(0001)", "about": "Part of a network of reactions for the thermal atomic layer deposition of Co on itself. The slab was cut from the crystal at rev-vdW-DF2's lattice (a = 2.478, c = 4.003 Å), and is 6.0 Å thick, with its lowest 50% of atoms held. It's a magnet in rev-vdW-DF2, with up to 1.7 μB on an atom, and the learned potentials that proposed its structures take no spin. In rev-vdW-DF2's tests of this slab with Cl, CO and an adatom, a finer k-mesh than the energies' moved an energy of adsorption by up to 0.02 eV (1.2%), a wider cell (where the site was the same) by 0.01 eV (0.7%), and more held layers by 0.02 eV (0.9%), where the percentages are of those energies' mean size. r²SCAN+rVV10 makes the clean slab a stronger magnet than rev-vdW-DF2 does (1.80 μB an atom against 1.67), and can stand apart on it: counted from CH₄ and H₂, it puts a C atom 0.67 eV higher, against at most 0.13 on the pure metals without spin.", "method": "Plane-wave PAW DFT. rev-vdW-DF2 made the structures and vibrations, from starts that learned potentials proposed, and r²SCAN+rVV10, optB88-vdW and RPBE are single points on those structures. optB88-vdW is close kin to rev-vdW-DF2, so their agreement shows little, and RPBE has no dispersion, so it binds large fragments too weakly. A star marks what is adsorbed. Each fragment is alone in its cell on a clean face, where a film that grows is crowded and rough. Energies are electronic, with no zero-point energy unless they say so. The slab is Co64, with its lowest 32 atoms held, in a cell of 0.85 nm² by 22.5 Å, with a dipole correction. Its k-mesh is 2×2 shifted for structures and 3×3 shifted for energies, which are extrapolated from a Gaussian smearing of 0.2 eV. Each energy had a search for lower electronic states. rev-vdW-DF2's also tested for a magnet, and the other methods have spin only where it found one. Free molecules and solids were relaxed in rev-vdW-DF2 too, in cells and meshes of their own, and each method has one cutoff for them and the slab. Atoms count as bonded within 1.22 times the sum of their covalent radii plus 0.1 Å, and hollows of different stacking aren't told apart. Wavenumbers are with the slab held still, so by the reduced mass the stretch of a bond to one of its atoms is too low, by up to about half where that atom is much the lighter.", "search": "The learned potential PET-MAD relaxed 32 starts, which were made by docking it at random sites. It then tried 16 changes to the lowest. Another learned potential relaxed 96 more starts. DFT relaxed 2 of the proposed structures.", "known_errors": ["Against 9 binding energies of H, O and small molecules on Ru, Rh and Ir, derived from measurements, the mean absolute error was 0.33 eV (29% of the mean size) in rev-vdW-DF2, 0.49 (43%) in r²SCAN+rVV10, 0.33 (29%) in optB88-vdW and 0.29 (25%) in RPBE. In rev-vdW-DF2, all of them were too strong. RPBE's error is mostly that of NH₃ and two alkanes, which it binds too weakly or not at all. In rev-vdW-DF2, 7 differences between them of over 0.2 eV (0.61 on average) were 25% off, and 100% had the right sign. So rev-vdW-DF2 missed our pass mark (0.2 eV and 25%, with differences under 50% off and 85% right in sign). Trends between faces are barely tested. No measured case had a halogen, a precursor or a large ligand, or was on Mo or a compound.", "A random 75 early fragments were searched again, about three times as hard and from another seed. In rev-vdW-DF2 that found a state over 0.1 eV lower (3% of a mean formation energy) in 6 of them, by at most 0.8 eV. The larger ones among them had had about 50 to 65 starts on PET-MAD, where later ones have 112."], "adsorption_energy_eV": {"reaction": "NH3(g) → NH3*", "rev-vdW-DF2": -0.91, "r²SCAN+rVV10": -0.98, "optB88-vdW": -0.9, "RPBE": -0.41, "range": "0.57 eV, 71% of their mean size (0.08 eV without RPBE)", "signs": "agree"}, "desorption": {"about": "Whole, by detailed balance with an ideal gas, assuming that every collision sticks with no barrier, on 15 sites a nm². It may react sooner. The adsorbate's atoms vibrate harmonically on a rigid slab, with imaginary modes and those under 50 cm⁻¹ raised to that, which understates the entropy of what is loosely bound.", "°C": [200, 300, 400], "rev-vdW-DF2_zero_point_change_on_adsorbing_eV": 0.1, "free_energy_of_adsorption_at_10_Pa_eV": {"rev-vdW-DF2": [0.23, 0.45, 0.67], "r²SCAN+rVV10": [0.16, 0.38, 0.6], "optB88-vdW": [0.23, 0.45, 0.67], "RPBE": [0.73, 0.95, 1.16]}, "log10_rate_constant_per_s": {"rev-vdW-DF2": [6.8, 8.2, 9.2], "r²SCAN+rVV10": [6.0, 7.6, 8.7], "optB88-vdW": [6.8, 8.2, 9.2], "RPBE": [12.1, 12.6, 12.9], "range": [6.1, 5.0, 4.2], "range_without_RPBE": [0.8, 0.6, 0.5]}}, "in_rev-vdW-DF2": {"bonded": "N to 1 Co", "bonds_to_the_slab_Å": {"N1–Co(s)": [2.08]}, "own_bonds_Å": {"N1–H2": 1.02, "N1–H3": 1.02, "N1–H4": 1.02}, "bader_charge_e": 0.1, "bader_charges_e": {"N1": -1.03, "H2": 0.38, "H3": 0.38, "H4": 0.38}, "work_function_eV": {"clean": 5.21, "with_it": 4.18}, "d_band_centre_of_the_bonded_atoms_when_clean_eV": -1.39, "moment_of_the_cell_μB": {"clean": 106.89, "with_it": 106.58}, "largest_move_of_a_slab_atom_Å": 0.14, "wavenumbers_cm-1": "95 111 116 304 549 552 1147 1582 1584 3309 3425 3427", "structure_Å": "N1 0.00 0.00 2.22; H2 -0.81 -0.51 2.59; H3 -0.04 0.96 2.59; H4 0.85 -0.45 2.58; Co(s) 0.00 0.00 0.14"}, "run_times": ["a search for a fragment's poses with the learned potential PET-MAD (68 atoms): 150 s on 16 vCPUs (Intel Xeon).", "relaxations with a learned potential, and not DFT (68 atoms): 3 s on one shared H100.", "rev-vdW-DF2 relaxation of a slab, 3 runs (64 to 68 atoms): 82 to 139 s each on 16 vCPUs (AMD EPYC, Intel Xeon).", "rev-vdW-DF2 single point on a slab, with a search for lower electronic states, 3 runs (64 to 68 atoms): 138 to 294 s each on 16 vCPUs (AMD EPYC, Intel Xeon).", "r²SCAN+rVV10 single point on a slab, with a search for lower electronic states, 2 runs (64 to 68 atoms): 241 to 522 s each on 16 vCPUs (AMD EPYC).", "optB88-vdW single point on a slab, with a search for lower electronic states, 2 runs (64 to 68 atoms): 277 to 583 s each on 16 vCPUs (Intel Xeon).", "RPBE single point on a slab, with a search for lower electronic states, 2 runs (64 to 68 atoms): 124 to 434 s each on 16 vCPUs (AMD EPYC, Intel Xeon).", "rev-vdW-DF2 force constants of an adsorbate by finite differences in the DFT code (68 atoms): 959 s on 16 vCPUs (Intel Xeon)."]}